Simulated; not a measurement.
{"formula": "K5Pu3O12", "space_group": "P-62m", "property": "electric field gradients and quadrupole couplings", "method": {"name": "r²SCAN+U (U = 1 eV on Pu)", "program": "dft", "known_error": "In our tests on 74 crystals, none a known magnet or with a U, 83 quadrupole couplings lay typically 10% from the measured ones, but small ones can be far off, and in four salts with nearly degenerate d orbitals Fe's Mössbauer splittings were mostly 1.6 to 3 times too large."}, "notes": ["The gradients are for atoms at rest. Vzz is the tensor's principal value of largest size. A coupling is the size of eQVzz/h, for the isotope's tabulated quadrupole moment Q (Stone, IAEA, INDC(NDS)-0833, 2021). A site's number counts its element's sites in the structure's order.", "Spin–orbit coupling is left out, which can move the gradients at and beside Pu. In our tests it moved some heavy elements' by next to nothing, and Bi's in Bi₂Se₃ by over half.", "The gradients are those of the magnetic state, whose order, uneven filling of the orbitals or slight distortion can give a site a gradient or an asymmetry that the structure's symmetry forbids. Where it makes a site's atoms differ, the largest is given. An NQR line leaves out the hyperfine field of that order, which would split it.", "The remaining notes are on the crystal's structure and ground state.", "r²SCAN+U can choose the wrong magnetic order, or give one to a crystal that really has none."], "caution": "Some of these results are doubtful; see the notes after them.", "values": {"sites": {"K1": {"Vzz_1e21_V_per_m2": 0.81, "asymmetry": 0.0, "Vzz_axis": "along c", "isotope": "39K", "quadrupole_coupling_size_MHz": 1.18, "highest_NQR_line_MHz": 0.591}, "K2": {"Vzz_1e21_V_per_m2": 3.94, "asymmetry": 0.14, "Vzz_axis": "along c", "isotope": "39K", "quadrupole_coupling_size_MHz": 5.75, "highest_NQR_line_MHz": 2.88}, "Pu": {"Vzz_1e21_V_per_m2": null}, "O1": {"Vzz_1e21_V_per_m2": -4.15, "asymmetry": 0.71, "isotope": "17O", "quadrupole_coupling_size_MHz": 2.57, "highest_NQR_line_MHz": 0.714}, "O2": {"Vzz_1e21_V_per_m2": -5.09, "asymmetry": 0.62, "isotope": "17O", "quadrupole_coupling_size_MHz": 3.15, "highest_NQR_line_MHz": 0.889}, "O3": {"Vzz_1e21_V_per_m2": 5.33, "asymmetry": 0.4, "isotope": "17O", "quadrupole_coupling_size_MHz": 3.3, "highest_NQR_line_MHz": 0.962}}}, "structure": {"cell": {"a": 10.671, "c": 3.466}, "sites": [["K", "2c", "1/3", "2/3", 0], ["K", "3f", 0.2822, 0, 0], ["Pu", "3g", 0.6591, 0, 0.5], ["O", "3f", 0.5356, 0, 0], ["O", "3f", 0.7815, 0, 0], ["O", "6k", 0.2006, 0.7637, 0.5]], "relaxed_in": "r²SCAN+U (U = 1 eV on Pu)", "starting_structure": "a calculated one from the Alexandria database"}, "ground_state": {"method": "r²SCAN+U", "program": "dft", "energy_above_hull_meV_per_atom": 15, "magnetic_order": "ferromagnetic", "kind_of_order_is_decided_in_this_method": false}, "notes_on_the_results": {"notes": ["In 10²¹ V/m², Vzz comes out as −106 (asymmetry 0.79) at Pu. That isn't given as a value, since the f shell may be partly filled, and this calculation can't be relied on for which of its orbitals are filled.", "At O1, O2 and O3, a coarser mesh of k-points may change the gradient by up to a quarter, or by 0.04 × 10²¹ V/m² where it is small.", "The remaining notes are on the crystal's structure and ground state.", "The ground state's moments on plutonium are the spins alone, without the orbital moments that spin–orbit coupling brings. The real moments on plutonium, and their order, may be quite different, or they may vanish.", "The magnetic order is undecided, since the lowest states are too close to rank with confidence.", "The electrons with a U may settle in several states, and this is the lowest that a search found in this cell.", "The crystal comes out as a metal with its U, which suits insulators: a U favours moments, and an order of charges or orbitals that would open a gap can be missed."]}, "run_times": {"this_property": ["r²SCAN+U single point with electric field gradients, 2 runs (20 atoms, spin-polarised): 1.7 min (350 k-points) and 3.0 min (648 k-points) on 16 vCPUs (Intel Xeon)."]}}